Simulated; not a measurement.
{"formula": "Mg3Ir4Sn", "space_group": "Pmmm", "property": "Bader charges", "method": {"name": "r²SCAN, with Bader's analysis of the density", "program": "our DFT code", "known_error": "In our tests on over 100 crystals, our DFT code's and VASP's mean charges of an element differed by 0.01 e in the median, and by about 0.3 e at most, in perchlorates, where our DFT code's match a calculation with all the electrons."}, "notes": ["Sites are numbered by element in the order of the structure's list, and are given only where an element's atoms differ by 0.05 e or more.", "A Bader charge is not an oxidation state: in a salt it's usually smaller, and in an alloy it also counts how the atoms share the space.", "Our own script averages the atoms' charges, and gives any maximum of the density on a bond between two like atoms of a non-metal or metalloid to those atoms.", "Electrons between the atoms, as in an electride, count as an atom's unless the density has a maximum there.", "The values leave out spin–orbit coupling."], "values": {"mean_charges_e": {"Mg": 1.63, "Ir": -1.46, "Sn": 0.97}, "charges_of_unlike_sites_e": {"Ir1": -1.68, "Ir2": -1.22, "Ir3": -1.47}, "mean_basin_volumes_Å3": {"Mg": 4.8, "Ir": 23.4, "Sn": 13.6}}, "structure": {"cell": {"a": 3.139, "b": 4.413, "c": 8.806}, "sites": [["Mg", "1a", 0, 0, 0], ["Mg", "2r", 0, 0.5, 0.2424], ["Ir", "1f", 0.5, 0.5, 0], ["Ir", "1h", 0.5, 0.5, 0.5], ["Ir", "2s", 0.5, 0, 0.251], ["Sn", "1c", 0, 0, 0.5]], "relaxed_in": "r²SCAN", "starting_structure": "a calculated one from the Alexandria database"}, "ground_state": {"method": "r²SCAN", "program": "our DFT code", "energy_above_hull_meV_per_atom": 49, "magnetic_order": "none"}, "run_times": {"this_property": ["Our DFT code, r²SCAN single point with Bader charges (8 atoms, 704 k-points): 36 s on 4 vCPUs (AMD EPYC)."]}}